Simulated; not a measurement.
{"formula": "LiBeBO3", "space_group": "P-1", "property": "orbital make-up of the electronic states", "method": {"name": "r²SCAN, with Löwdin's projections of the states", "program": "our DFT code", "known_error": "In our tests on 61 crystals, our DFT code and VASP agreed within 0.05 eV on a centre and 1 point on a share nine times in ten, but another choice of orbitals often changes a share by 10 to 60% of itself, and typically moves a centre by 0.1 eV, or by 0.3 for an early metal's d and 0.7 for a metal's p."}, "notes": ["Our DFT code projects the states on free atoms' orbitals, made orthogonal by Löwdin's method, and our own script averages over energy, so counts and shares are approximate.", "A shell's centre is the mean energy of the middle 80% of its filled states, over all its element's atoms, and its marks are the means around their 10% and 90% points. Its count includes its share of the bonds, so a formally empty shell has one too.", "What a shell has below the lowest energy that is counted, as in the 2s bands of N, O and F, is left out, so its count can be short.", "Energies are from the valence-band top, and states are counted down to −12 eV. A shell may have gaps between its marks, so its centre is a mean and needn't be a level. Weight in a distant band can pull a mark far out, and the centre too.", "The shares of the highest filled and the lowest empty state are means over any states that are degenerate with them. Those within 0.3 eV can differ, since a flatter band nearby can outweigh that state.", "The remaining notes are on the crystal's structure and ground state.", "The gap in r²SCAN is typically 20 to 30% too narrow, by our tests."], "caution": "Some of these results are doubtful; see the notes after them.", "structure": {"cell": {"a": 4.605, "b": 4.667, "c": 5.852, "alpha": 68.28, "beta": 72.18, "gamma": 61.13}, "sites": [["Li", "2i", 0.2439, 0.13, 0.1617], ["Be", "2i", 0.142, 0.2733, 0.6567], ["B", "2i", 0.4293, 0.5979, 0.7312], ["O", "2i", 0.1692, 0.9016, 0.7403], ["O", "2i", 0.2433, 0.4223, 0.3399], ["O", "2i", 0.3756, 0.3108, 0.7927]], "relaxed_in": "r²SCAN", "starting_structure": "a measured one from the Crystallography Open Database"}, "values": {"filled_shells": {"B 2p": {"electrons_per_atom": 1.1, "centre_eV": -4.22, "lower_mark_eV": -5.6, "upper_mark_eV": -2.0}, "O 2p": {"electrons_per_atom": 5.0, "centre_eV": -2.5, "lower_mark_eV": -5.8, "upper_mark_eV": -0.4}}, "shares_within_0.3_eV_of_the_valence_band_top_percent": {"O 2p": 97, "the rest": 3}, "shares_within_0.3_eV_of_the_conduction_band_bottom_percent": {"B 2p": 10, "O 2p": 5, "the rest": 84}, "shares_of_the_highest_filled_state_percent": {"O 2p": 98, "the rest": 2}, "shares_of_the_lowest_empty_state_percent": {"B 2p": 4, "O 2p": 2, "the rest": 94}}, "ground_state": {"method": "r²SCAN", "program": "our DFT code", "energy_above_hull_meV_per_atom": 10, "magnetic_order": "none"}, "notes_on_the_results": {"notes": ["The rest of the states lies in shells that aren't named, such as most elements' outer s, or in no orbital, as between the atoms. At the conduction-band bottom it is so large that the named shells are a poor description. Most metals' empty p shells aren't projected on, so their neighbours' counts and shares take in part of that weight."]}, "run_times": {"this_property": ["Our DFT code, r²SCAN single point with density of states (12 atoms, 245 k-points, 2,156-point k-mesh for the density of states): 20 s on 16 vCPUs (AMD EPYC)."]}}